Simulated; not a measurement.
{"formula": "Lu2WO6", "space_group": "P2/c", "property": "elastic stiffness", "method": {"name": "r²SCAN, from the stresses under strains of about 1% with the atoms relaxed, at 0 K", "program": "dft", "known_error": "In our tests of r²SCAN on semiconductors and insulators without moments, the bulk modulus was typically 6% from the measured one (167 crystals), and the shear modulus 4%, mostly too high (57)."}, "notes": ["The constants are the independent ones, in Voigt's notation, with x along a and y in the plane of a and b.", "The first three moduli are a polycrystal's, as Hill's means of Reuss's and Voigt's bounds, and they give the sound speeds and the Debye temperature. The hydrostatic bulk modulus is a single crystal's, in the limit of zero pressure. The minimum conductivity is Cahill's estimate of what vibrations alone would carry in the same solid fully disordered, at high temperature, and isn't the crystal's.", "An elastically stable crystal can still have unstable vibrations.", "The values leave out spin–orbit coupling.", "The remaining notes are on the crystal's structure and ground state.", "In a wide-gap oxide of Ti, V, Nb, Ta, Mo or W, the gap in r²SCAN is typically 0 to 15% below the measured edge of absorption, by our tests.", "With spin–orbit coupling a gap in r²SCAN is usually too narrow, so it needn't be nearer the real one than the gap without."], "caution": "The crystal's structure or ground state is in some doubt; see the notes after the results.", "values": {"bulk_modulus_GPa": 180, "shear_modulus_GPa": 85.5, "young_modulus_GPa": 221, "poisson_ratio": 0.29, "elastically_stable": true, "elastic_constants_GPa": {"C11": 289, "C12": 117, "C13": 122, "C22": 333, "C23": 121, "C33": 288, "C44": 89.4, "C55": 97.0, "C66": 65.2, "C15": -6.2, "C25": -10.8, "C35": -28.7, "C46": -6.1}, "density_g_per_cm3": 9.75, "hydrostatic_bulk_modulus_GPa": 178, "bulk_modulus_bounds_GPa": [178, 181], "shear_modulus_bounds_GPa": [83.9, 87.0], "universal_anisotropy_index": 0.2, "bulk_over_shear_modulus": 2.1, "young_moduli_along_x_y_z_GPa": [222, 264, 213], "linear_compressibilities_along_x_y_z_per_TPa": [1.96, 1.59, 2.06], "longitudinal_sound_speed_km_per_s": 5.49, "transverse_sound_speed_km_per_s": 2.96, "mean_sound_speed_km_per_s": 3.3, "debye_temperature_K": 431, "minimum_lattice_thermal_conductivity_W_per_m_K": 1.2}, "structure": {"cell": {"a": 7.536, "b": 5.258, "c": 11.195, "beta": 104.74}, "sites": [["Lu", "2e", 0, 0.1833, 0.25], ["Lu", "2f", 0.5, 0.2395, 0.25], ["Lu", "4g", 0.2963, 0.3167, 0.9213], ["W", "4g", 0.2213, 0.2438, 0.6132], ["O", "4g", 0.012, 0.142, 0.8863], ["O", "4g", 0.1326, 0.3466, 0.4499], ["O", "4g", 0.2105, 0.4827, 0.2291], ["O", "4g", 0.2894, 0.036, 0.7744], ["O", "4g", 0.3476, 0.0332, 0.0696], ["O", "4g", 0.4396, 0.4588, 0.604]], "relaxed_in": "r²SCAN", "starting_structure": "a measured one from the Crystallography Open Database"}, "ground_state": {"method": "r²SCAN", "program": "dft", "energy_above_hull_meV_per_atom": 0, "magnetic_order": "none"}, "notes_on_the_results": {"notes": ["The remaining notes are on the crystal's structure and ground state.", "Learned potentials relaxed some other structures of this formula and put them higher, and DFT didn't calculate them, so one may still be lower.", "The ground state's band edges weren't searched for again with spin–orbit coupling, so its gap with that may be too wide."]}, "run_times": {"this_property": ["r²SCAN relaxation in a fixed cell for the elastic constants, 2 runs (36 atoms, 50 k-points, 6 steps): 2.1 to 2.7 min each on 4 vCPUs (Intel Xeon 6975P-C).", "r²SCAN relaxation in a fixed cell for the elastic constants, 5 runs (36 atoms, 50 k-points): from 4 s (5 steps) to 5 s (6 steps) on one H100 GPU, summing to 22 s.", "r²SCAN relaxation in a fixed cell for the elastic constants, 2 runs (36 atoms, 50 k-points): 18 s (4 steps) and 42 s (5 steps) on 16 vCPUs (AMD EPYC).", "Together these used 35 vCPU-minutes and 22 s of an H100."]}}